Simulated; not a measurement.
{"material": "amorphous TiO₂", "defect": "interstitial Zn", "method": "These results are calculated by density functional theory, in the hybrid HSE06 unless a key names another functional. The film is modelled by 6 periodic cells, with no surface, which were chosen from 8 for a low energy and a wide gap. First the learned potential PET-MAD-S 1.6 quenched them from the melt at about 50 K/ps, with springs to keep hot anions from pairing. r²SCAN then aged each by keeping whichever of over 100 local disturbances lowered it, and r²SCAN+rVV10 relaxed it to zero stress. Plain r²SCAN then relaxed its atoms once more. Each site is a random hollow of a cell. The film only relaxes about the defect, and isn't melted or annealed with it, so an impurity that was there during growth may be bonded otherwise. The search can move the defect by a bond or more, and to another place at each charge. Our plane-wave PAW DFT code relaxed each charge at fixed volume and spin, first in r²SCAN (500 eV) from distorted starts and from the neighbouring charges' structures, and then in HSE06 (450 eV) from the best of those, at Γ. Spin–orbit coupling and zero-point motion are left out. Charged cells have Kumagai and Oba's correction, and vertical levels that of Gake et al., both in our own code, with the film's dielectric constants from perturbation theory in r²SCAN, at Γ in one to three of its cells.", "known_error": "In our tests, mostly on vacancies, H and main-group guests in oxides and nitrides, a site's thermodynamic level in HSE06 moved by 0.05 eV in VASP at the same structures (root mean square), by 0.2 in a cell four times as large, and by 0.2 with 60% more starts, which moved a mean of six sites by 0.1. Most hardly moved, and a few by 1 eV or more. Those starts moved HSE06's vertical levels by 0.4 eV, and formation energies in both HSE06 and r²SCAN by 0.2, apart from two sites in Si₃N₄. Where we compared them, HSE06's gaps of such cells lay from about 1.5 eV under measured ones (SiO₂ and AlN) to about 1 over (Nb₂O₅), so whether a level near an edge is in a real film's gap isn't settled.", "check_against_measurements": "In HSE06, eleven vertical levels in amorphous oxides were 0.9 eV from measured absorption, photoemission and detrapping energies (root mean square), which misses our bar of 0.6, though an absorption also has the attraction that these leave out. The error in a change was 1.2 eV, against 2.1 for predicting none. HSE06's thermodynamic levels in two silicate glasses failed against redox potentials in melts: under 80% of pairs were in order, and changes were worse than predicting none. A melt compensates each charge and these cells don't, and the errors follow the defect's charge, by about 1 eV for each unit.", "definitions": "A level is the Fermi level at which two relaxed charges are equal in energy, whatever barrier lies between them. A vertical level keeps the atoms of its first charge, and has no attraction between electron and hole. Each method's edges are its own highest filled and lowest empty levels of the same cell with nothing added. They can be tail states, and they and the film's own traps can lie on the miscoordinated atoms that a fast quench leaves. U is the level at which a charge gains an electron less that at which it loses one. It is given only at sites where every carrier is on or beside the defect, and the spin on the Zn changes in both steps with no bond between anions made or broken, so its mean needn't be the difference of the mean levels. A carrier counts as spread if under about half of it lies in a sphere of 15 atoms' volume. So small a cell can't hold a shallow, hydrogen-like state. A state with no unpaired electron is spin-restricted. Each method has its own state of each charge, which is the lowest that it found, except that one with a spread carrier has to be 0.7 eV lower to count, and one with a carrier trapped elsewhere 0.5 eV. Charges that weren't tried can be lower, as the film itself can trap further carriers. A bond is any contact within 0.45 Å of the covalent radii's sum that no third atom bridges at over 80°. Formation energies have the Fermi level at the method's own valence edge, and exchange atoms with hcp Zn. They leave out what the glass itself gained, where undoing the defect shows a gain. If the Zn held all the change, its formal valence would be the charge. An atom's spin or share is that in its Voronoi cell.", "charges_tried": ["+2", "+1", "0"], "site": "4 of 6", "place_angstrom": [6.62, 9.1, 6.38], "the_host_cells_atoms_by_number_of_bonds_in_r2scan": {"O": {"2": 16, "3": 46, "4": 10}, "Ti": {"4": 2, "5": 7, "6": 22, "7": 5}}, "structure_before_relaxing_made_from_the_r2scan_host": {"lattice_angstrom": [[10.589, 0.21, 0.247], [0.209, 10.843, 0.093], [0.248, 0.098, 10.787]], "positions_angstrom": {"O1": [4.36, 4.48, 0.69], "O2": [4.4, 3.55, 3.91], "O3": [6.6, 5.68, 9.8], "O4": [8.26, 1.69, 6.59], "O5": [0.23, 1.23, 9.55], "O6": [7.53, 3.65, 0.26], "O7": [5.27, 7.75, 9.95], "O8": [6.3, 8.4, 4.4], "O9": [2.71, 1.0, 9.96], "O10": [9.65, 1.86, 1.42], "O11": [5.15, 6.38, 3.42], "O12": [9.17, 4.1, 5.79], "O13": [9.73, 1.47, 4.36], "O14": [2.16, 7.64, 7.29], "O15": [6.7, 1.44, 4.33], "O16": [5.92, 8.26, 1.43], "O17": [1.65, 4.91, 0.65], "O18": [1.21, 3.0, 5.16], "O19": [9.97, 8.36, 7.82], "O20": [5.02, 11.01, 8.32], "O21": [1.53, 2.36, 2.55], "O22": [9.52, 4.67, 0.93], "O23": [6.15, 6.33, 6.13], "O24": [5.36, 10.74, 5.59], "O25": [3.48, 8.51, 4.7], "O26": [8.58, 3.46, 3.26], "O27": [1.55, 10.95, 1.4], "O28": [8.72, 2.81, 9.04], "O29": [8.7, 8.13, 2.75], "O30": [2.65, 4.91, 3.05], "O31": [4.94, 8.17, 7.07], "O32": [1.84, 6.01, 9.26], "O33": [10.25, 10.26, 3.14], "O34": [4.23, 5.68, 8.46], "O35": [10.91, 2.48, 7.53], "O36": [5.1, 2.55, 6.89], "O37": [10.17, 9.68, 0.49], "O38": [9.34, 7.13, 9.93], "O39": [0.26, 6.91, 0.8], "O40": [6.67, 3.71, 5.25], "O41": [6.74, 1.2, 0.63], "O42": [2.88, 9.31, 10.65], "O43": [2.73, 1.71, 7.47], "O44": [11.11, 8.79, 5.41], "O45": [5.82, 2.89, 9.52], "O46": [7.45, 5.16, 7.65], "O47": [3.3, 1.69, 4.91], "O48": [8.9, 10.67, 8.82], "O49": [8.42, 9.99, 5.31], "O50": [7.3, 6.3, 1.31], "O51": [4.2, 1.84, 1.37], "O52": [4.95, 10.31, 0.23], "O53": [2.67, 10.22, 6.71], "O54": [0.58, 3.67, 9.79], "O55": [10.02, 5.3, 8.28], "O56": [1.89, 4.13, 7.5], "O57": [6.98, 10.3, 2.7], "O58": [10.8, 6.26, 3.55], "O59": [3.26, 3.32, 9.47], "O60": [7.68, 5.84, 3.73], "O61": [0.97, 5.72, 5.89], "O62": [1.43, 8.18, 2.59], "O63": [10.82, 11.07, 6.74], "O64": [1.62, 10.93, 4.31], "O65": [6.15, 3.85, 2.23], "O66": [8.93, 6.74, 6.02], "O67": [0.88, 9.55, 8.85], "O68": [3.35, 6.85, 1.35], "O69": [7.35, 7.69, 8.48], "O70": [3.64, 5.91, 5.79], "O71": [7.95, 9.17, 10.67], "O72": [3.68, 9.83, 2.31], "Ti73": [6.67, 10.25, 0.93], "Ti74": [4.72, 7.19, 5.14], "Ti75": [4.5, 4.93, 2.55], "Ti76": [3.33, 4.97, 10.17], "Ti77": [9.33, 1.34, 7.91], "Ti78": [10.54, 7.0, 5.12], "Ti79": [0.19, 1.1, 2.45], "Ti80": [3.29, 0.39, 0.86], "Ti81": [7.06, 7.41, 10.6], "Ti82": [7.59, 5.26, 5.56], "Ti83": [10.26, 8.7, 2.05], "Ti84": [9.67, 3.01, 10.75], "Ti85": [5.87, 6.61, 8.03], "Ti86": [2.47, 3.14, 3.86], "Ti87": [4.48, 9.92, 6.96], "Ti88": [1.69, 1.22, 5.97], "Ti89": [2.62, 5.83, 7.33], "Ti90": [1.63, 6.22, 1.99], "Ti91": [8.24, 2.57, 4.84], "Ti92": [4.11, 8.37, 0.59], "Ti93": [1.15, 9.03, 7.07], "Ti94": [7.24, 4.03, 9.18], "Ti95": [2.43, 9.41, 3.56], "Ti96": [5.74, 2.72, 0.76], "Ti97": [8.95, 6.79, 8.0], "Ti98": [1.48, 10.5, 10.35], "Ti99": [6.82, 10.24, 4.49], "Ti100": [10.8, 4.31, 6.84], "Ti101": [9.6, 9.2, 9.55], "Ti102": [10.9, 5.87, 10.48], "Ti103": [1.59, 2.42, 8.87], "Ti104": [5.2, 2.29, 5.07], "Ti105": [4.44, 1.93, 8.4], "Ti106": [7.01, 7.44, 2.92], "Ti107": [10.11, 10.49, 5.02], "Ti108": [7.96, 4.62, 2.05], "Zn109": [6.62, 9.1, 6.38]}}, "gap_in_hse06_ev": 4.23, "gap_in_r2scan_ev": 2.96, "levels": [{"charges": "+2/+1", "above_valence_edge_in_hse06_ev": 3.36, "below_conduction_edge_in_hse06_ev": 0.88, "above_valence_edge_in_r2scan_ev": 2.81, "notes_on_hse06": ["Here a carrier lies mainly on the film's atoms beyond the defect's first neighbours at charge +1, in a trap that the film has anyway or that the defect made."]}, {"charges": "+1/0", "above_valence_edge_in_hse06_ev": 3.58, "below_conduction_edge_in_hse06_ev": 0.65, "above_valence_edge_in_r2scan_ev": 2.91, "notes_on_hse06": ["Here a carrier lies mainly on the film's atoms beyond the defect's first neighbours at charge +1 and 0, in a trap that the film has anyway or that the defect made."]}], "states_in_hse06": [{"charge": "+2", "unpaired_electrons": 0, "lowest_of_the_charges_tried_at_fermi_levels": "below 3.36 eV", "formation_energy_in_r2scan_ev": -5.03, "correction_included_in_hse06_ev": 0.54, "bonds_of_the_added_Zn": "O at 1.92, O at 1.95, O at 1.98, O at 2.15 Å", "unpaired_electrons_tried_in_either_method": [0], "starts": {"HSE06": 1, "r²SCAN": 8}, "largest_force_ev_per_angstrom": 0.035, "relaxed_positions_of_atoms_that_moved_over_0.15_angstrom": {"O3": [6.74, 5.82, 9.68], "O24": [5.32, 10.56, 5.59], "O32": [1.95, 5.89, 9.28], "O37": [10.18, 9.56, 0.57], "O38": [9.13, 7.25, 9.93], "O48": [8.85, 10.55, 8.68], "O49": [8.36, 9.99, 5.45], "O51": [4.17, 1.91, 1.23], "O58": [10.76, 6.7, 3.5], "O62": [1.61, 8.29, 2.51], "O69": [7.32, 7.86, 8.16], "O72": [3.71, 10.18, 2.51], "Ti76": [3.44, 4.9, 10.05], "Ti83": [10.29, 8.6, 2.18], "Ti90": [1.79, 6.36, 2.02], "Ti101": [9.6, 9.13, 9.71], "Ti102": [11.19, 5.68, 10.74], "Ti104": [5.21, 2.45, 5.03], "Zn109": [8.12, 9.38, 7.26]}}, {"charge": "+1", "unpaired_electrons": 1, "carriers": "some trapped elsewhere in the film", "lowest_of_the_charges_tried_at_fermi_levels": "above 3.36 eV and below 3.58 eV", "formation_energy_in_r2scan_ev": -2.23, "correction_included_in_hse06_ev": 0.28, "bonds_of_the_added_Zn": "O at 1.92, O at 1.95, O at 1.99, O at 2.13 Å", "atoms_with_most_spin": [{"atom": "Ti88", "spin": 0.86, "from_the_added_atom_angstrom": 5.4, "bonds": "O at 2.00, O at 2.06, O at 2.09, O at 2.11, O at 2.14, O at 2.23, O at 2.24 Å"}], "other_minima": [{"uncorrected_energy_over_this_in_hse06_ev": 0.27, "unpaired_electrons": 1}], "unpaired_electrons_tried_in_either_method": [1], "starts": {"HSE06": 3, "r²SCAN": 19}, "largest_force_ev_per_angstrom": 0.038, "relaxed_positions_of_atoms_that_moved_over_0.15_angstrom": {"O3": [6.73, 5.82, 9.68], "O24": [5.32, 10.55, 5.58], "O38": [9.14, 7.25, 9.93], "O47": [3.42, 1.75, 4.8], "O48": [8.82, 10.55, 8.66], "O58": [10.82, 6.44, 3.56], "O69": [7.3, 7.86, 8.18], "Ti102": [11.13, 5.71, 10.69], "Ti104": [5.22, 2.43, 5.02], "Zn109": [8.11, 9.36, 7.24]}}, {"charge": "0", "unpaired_electrons": 2, "carriers": "some trapped elsewhere in the film", "lowest_of_the_charges_tried_at_fermi_levels": "above 3.58 eV", "formation_energy_in_r2scan_ev": 0.68, "bonds_of_the_added_Zn": "O at 1.91, O at 1.94, O at 1.99, O at 2.13 Å", "atoms_with_most_spin": [{"atom": "Ti88", "spin": 0.86, "from_the_added_atom_angstrom": 5.4, "bonds": "O at 2.00, O at 2.08, O at 2.09, O at 2.11, O at 2.13, O at 2.23, O at 2.24 Å"}, {"atom": "Ti94", "spin": 0.82, "from_the_added_atom_angstrom": 5.7, "bonds": "O at 1.95, O at 1.95, O at 1.99, O at 2.00, O at 2.07 Å"}], "other_minima": [{"uncorrected_energy_over_this_in_hse06_ev": 1.14, "unpaired_electrons": 0, "carriers": "on or beside the defect"}], "unpaired_electrons_tried_in_either_method": [0, 2], "starts": {"HSE06": 2, "r²SCAN": 31}, "largest_force_ev_per_angstrom": 0.02, "relaxed_positions_of_atoms_that_moved_over_0.15_angstrom": {"O2": [4.4, 3.71, 3.92], "O3": [6.74, 5.85, 9.66], "O24": [5.31, 10.55, 5.59], "O38": [9.17, 7.24, 9.91], "O46": [7.5, 5.29, 7.58], "O47": [3.42, 1.76, 4.83], "O48": [8.83, 10.55, 8.67], "O58": [10.82, 6.42, 3.56], "O69": [7.3, 7.89, 8.18], "Ti102": [11.09, 5.72, 10.67], "Ti104": [5.21, 2.45, 5.05], "Zn109": [8.11, 9.38, 7.23]}}]}